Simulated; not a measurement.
{"material": "amorphous SiO₂/largely crystalline HfO₂ with an oxide layer of 75% Pb and 25% Sc", "family": "dipole layers between amorphous silica and largely crystalline hafnia", "design": {"dopant": "Sc", "codopant": "Pb", "share": 75}, "added_cations_1e14_per_cm2": {"Pb": 5.44, "Sc": 1.81}, "method": "Learned potentials made this structure. NEP89 quenched the two films, and PET-MAD relaxed them, and then, with every mass set to 25 u, melted the middle of the stack at 5000 K, held it at 3200 K for 4.5 ps, cooled it to 1400 K in 9 ps and then to 100 K, and relaxed it. r²SCAN at 500 eV (PAW, Γ point, dipole correction) then relaxed it for up to 12 steps, towards 0.12 eV/Å. Atoms tagged 0 stayed where the potentials put them, and those tagged 2 moved as one body. The undoped stacks' and crystalline oxides' values were calculated beforehand in the DFT code, with the same PAW files. A threshold shift is the vacuum step of a blank, which is the same stack with a layer of HfO₂, less this stack's.", "check_against_measurements": "This method missed its check: for six elements, differences between mean shifts were 0.32 V off, where 0.25 was allowed and predicting no change gives 0.44. That supports a large change's direction, and not its size. The other quantities are unchecked. No measured shift was compared for Pb. Measured with Sc alone, in other stacks: −0.05 V for a whole film of its oxide, with fixed charge taken out (Adachi et al., ECS Transactions 11(4), 157, 2007).", "limits": "There is no silicon channel, gate metal or fixed charge, and the layer was put at the interface by hand. The potentials have no explicit long-range electrostatics. PET-MAD's energies favour large dipoles more than r²SCAN's do, so it probably exaggerates differences between layers. The slab's free faces can set its gap. The melt's height is fixed by an assumed volume for each oxide, which the added thickness mostly repeats.", "note": "This is one small glass. Its step scatters from glass to glass by 0.6 to 1.2 V, depending on the layer, so only the mean of many is a prediction. A state's shares are as the DFT code divides it among the atoms, and another division would give other shares.", "zero_of_the_shifts": "The blank only adds HfO₂ to HfO₂, which should shift nothing, yet its vacuum step lies 0.26 ± 0.05 V from that of the stack with no layer, for an unknown cause. So the zero of these shifts is unsure by about that much, and those from the blank were mostly more negative than the measured ones.", "threshold_shift_of_all_cells_V": {"mean": -0.781, "standard_error": 0.069, "cells": 127, "mean_from_the_stack_with_no_layer": -0.507}, "r2SCAN": {"vacuum_step_hafnia_less_silica_eV": -1.105, "slab_gap_eV": 4.094, "highest_filled_state_shares": {"O": 0.79, "Si": 0.0, "Hf": 0.04, "Pb": 0.17, "Sc": 0.0}, "lowest_empty_state_shares": {"O": 0.45, "Si": 0.02, "Hf": 0.05, "Pb": 0.46, "Sc": 0.01}, "threshold_shift_V": -0.898, "largest_force_left_eV_per_angstrom": 0.116, "dopants": {"Pb": {"effective_coordination_number": 4.37, "oxygen_bond_angstrom": 2.43, "share_of_its_oxygens_on_Si": 0.5, "share_of_its_oxygens_on_Hf": 0.64}, "Sc": {"effective_coordination_number": 5.34, "oxygen_bond_angstrom": 2.093, "share_of_its_oxygens_on_Si": 0.5, "share_of_its_oxygens_on_Hf": 0.5}}, "Si_O_Si_bridges": 41, "oxygens_on_one_Si": 14, "O_O_bonds": 0}, "structure_from_the_learned_potentials": {"cell_angstrom": [10.5, 10.5, 30.0], "elements": "O O Si O Si Si Si O O O O Si O O O O O O O Si O Si O Si O Si Si O O Si O Si O O O O O Si O O Si O Si Si O O Si O O O O Si Si O O O Si O Si O O O O O O O O Si O Si Si O Hf O O Hf O Hf O O Hf O Hf O O O O O Hf Hf O O Hf O O O O Hf O O Hf O O O O O O O Hf Hf O O O O Hf O Hf O Hf Hf O O Hf Hf Hf O O Hf O O Hf O Hf O O O O Hf O Hf O O O O Pb O Pb Sc O O Pb Sc O Pb O Pb O O O O Pb", "tags": "01110001101101101001010101101101101111000100010111111011000110001001110122111111122221211221121121211211112212212122222112221121222221112211212111111111111111111", "positions_angstrom": [[1.367, 3.552, 9.209], [1.823, 4.905, 11.472], [6.931, 4.804, 9.733], [5.545, 3.395, 12.186], [2.68, 0.043, 7.414], [1.785, 3.06, 7.713], [7.221, 2.867, 6.098], [2.238, 8.619, 14.557], [8.734, 8.331, 10.685], [1.906, 1.447, 7.646], [4.399, 9.406, 13.319], [3.234, 5.008, 16.487], [5.672, 4.278, 8.801], [9.909, 0.278, 13.941], [6.311, 9.175, 11.51], [3.459, 10.0, 8.76], [3.41, 2.522, 13.218], [0.466, 3.497, 6.788], [2.461, 7.602, 8.74], [1.888, 1.911, 13.283], [6.526, 1.433, 5.697], [3.116, 9.921, 14.187], [8.234, 2.994, 7.45], [7.675, 9.539, 10.72], [9.153, 5.465, 6.72], [6.044, 4.945, 12.423], [8.581, 0.722, 13.102], [6.089, 9.77, 6.931], [8.368, 0.232, 11.565], [4.83, 9.729, 11.789], [8.081, 5.749, 9.039], [10.36, 8.405, 10.779], [1.199, 2.408, 11.865], [5.876, 3.805, 6.311], [1.319, 2.282, 14.763], [0.25, 6.806, 10.707], [6.154, 5.626, 10.936], [1.908, 3.426, 10.754], [10.291, 7.312, 8.033], [7.688, 7.738, 7.509], [4.943, 3.433, 7.622], [7.403, 0.148, 14.131], [8.811, 6.591, 7.841], [9.366, 3.856, 6.568], [3.839, 0.305, 6.266], [3.855, 8.728, 10.902], [5.399, 0.698, 6.663], [3.458, 2.946, 10.638], [9.857, 4.493, 11.872], [6.323, 8.525, 15.594], [2.173, 0.314, 13.216], [0.422, 5.701, 11.866], [8.453, 3.724, 12.047], [5.242, 8.067, 8.721], [7.764, 3.632, 10.562], [7.561, 4.719, 12.99], [3.756, 8.474, 9.292], [8.5, 3.417, 5.178], [6.584, 8.789, 8.098], [4.766, 0.844, 11.566], [3.398, 3.424, 16.367], [1.533, 9.385, 7.118], [3.312, 3.668, 7.411], [7.314, 9.8, 9.147], [8.606, 6.997, 20.648], [0.505, 9.265, 9.51], [5.182, 1.82, 7.853], [7.65, 9.273, 15.072], [8.597, 2.35, 12.902], [4.341, 2.388, 11.894], [1.046, 8.33, 8.297], [0.393, 8.98, 12.142], [8.412, 9.696, 23.287], [4.914, 0.631, 24.814], [7.134, 9.306, 19.061], [8.439, 0.36, 19.628], [1.326, 9.563, 21.103], [2.54, 1.656, 16.441], [8.504, 9.491, 21.209], [3.095, 4.155, 19.233], [10.126, 2.966, 20.659], [10.159, 5.564, 23.006], [1.407, 4.444, 23.291], [3.162, 0.308, 23.003], [3.16, 5.555, 22.996], [10.007, 9.504, 19.022], [10.162, 0.313, 22.994], [0.94, 0.513, 17.006], [1.508, 5.524, 19.514], [6.661, 7.031, 24.388], [1.409, 0.63, 24.815], [0.257, 7.15, 18.828], [1.269, 0.393, 19.171], [1.407, 3.072, 24.765], [4.839, 1.638, 20.54], [8.586, 9.731, 16.419], [4.906, 3.073, 24.769], [8.18, 5.452, 19.397], [3.159, 3.029, 22.809], [0.534, 6.429, 13.316], [6.606, 2.807, 20.622], [8.408, 5.883, 24.821], [1.425, 1.728, 20.712], [1.368, 4.217, 21.158], [1.389, 6.946, 21.048], [8.4, 1.738, 21.082], [10.16, 8.286, 22.808], [6.66, 8.285, 22.804], [6.813, 8.203, 20.669], [10.161, 7.034, 24.393], [4.91, 5.882, 24.81], [10.101, 4.504, 19.246], [10.162, 3.037, 22.807], [8.34, 4.23, 21.127], [3.161, 7.028, 24.384], [3.16, 8.281, 22.8], [10.162, 1.78, 24.389], [6.662, 0.312, 22.997], [6.661, 1.778, 24.393], [3.188, 2.792, 20.653], [6.67, 4.138, 19.052], [8.412, 0.63, 24.815], [1.41, 9.695, 23.286], [3.161, 1.778, 24.393], [10.284, 8.14, 20.681], [4.929, 4.17, 21.129], [8.41, 8.325, 24.761], [3.007, 8.278, 20.651], [4.91, 8.323, 24.758], [8.412, 3.072, 24.763], [4.91, 4.44, 23.29], [6.661, 5.56, 22.999], [8.411, 4.447, 23.293], [6.941, 1.497, 18.989], [2.628, 9.341, 18.958], [0.266, 7.672, 16.064], [1.413, 8.324, 24.759], [4.912, 9.694, 23.286], [6.296, 6.564, 19.742], [9.481, 8.105, 17.499], [1.413, 5.882, 24.817], [3.562, 0.236, 15.52], [6.656, 3.033, 22.812], [1.906, 5.49, 17.383], [6.518, 6.303, 15.615], [4.586, 5.708, 17.075], [5.126, 0.171, 18.717], [0.072, 8.665, 14.005], [5.245, 5.812, 13.496], [9.997, 1.598, 19.068], [0.365, 5.416, 15.43], [4.857, 5.265, 19.231], [8.625, 8.237, 14.287], [2.557, 7.95, 16.984], [2.695, 5.67, 15.072], [3.182, 6.757, 13.101], [4.912, 9.071, 20.995], [3.376, 6.714, 19.494], [8.326, 6.53, 17.616], [2.819, 1.547, 18.465], [9.599, 1.35, 16.048]]}, "structure_after_r2SCAN": {"cell_angstrom": [10.5, 10.5, 30.0], "elements": "O O Si O Si Si Si O O O O Si O O O O O O O Si O Si O Si O Si Si O O Si O Si O O O O O Si O O Si O Si Si O O Si O O O O Si Si O O O Si O Si O O O O O O O O Si O Si Si O Hf O O Hf O Hf O O Hf O Hf O O O O O Hf Hf O O Hf O O O O Hf O O Hf O O O O O O O Hf Hf O O O O Hf O Hf O Hf Hf O O Hf Hf Hf O O Hf O O Hf O Hf O O O O Hf O Hf O O O O Pb O Pb Sc O O Pb Sc O Pb O Pb O O O O Pb", "tags": "01110001101101101001010101101101101111000100010111111011000110001001110122111111122221211221121121211211112212212122222112221121222221112211212111111111111111111", "positions_angstrom": [[1.367, 3.552, 9.209], [1.832, 4.925, 11.45], [6.923, 4.815, 9.724], [5.565, 3.398, 12.16], [2.68, 0.043, 7.414], [1.785, 3.06, 7.713], [7.221, 2.867, 6.098], [2.246, 8.64, 14.471], [8.736, 8.32, 10.682], [1.906, 1.447, 7.646], [4.413, 9.486, 13.293], [3.135, 5.086, 16.334], [5.672, 4.278, 8.801], [9.899, 0.32, 13.849], [6.335, 9.188, 11.516], [3.459, 10.0, 8.76], [3.418, 2.511, 13.164], [0.466, 3.497, 6.788], [2.461, 7.602, 8.74], [1.881, 1.936, 13.216], [6.526, 1.433, 5.697], [3.102, 9.96, 14.129], [8.234, 2.994, 7.45], [7.688, 9.537, 10.706], [9.153, 5.465, 6.72], [6.036, 4.954, 12.399], [8.581, 0.758, 12.998], [6.089, 9.77, 6.931], [8.406, 0.266, 11.464], [4.854, 9.758, 11.765], [8.081, 5.749, 9.039], [10.362, 8.398, 10.76], [1.202, 2.424, 11.804], [5.876, 3.805, 6.311], [1.281, 2.361, 14.663], [0.26, 6.808, 10.643], [6.145, 5.641, 10.915], [1.93, 3.448, 10.734], [10.291, 7.312, 8.033], [7.688, 7.738, 7.509], [4.943, 3.433, 7.622], [7.366, 0.189, 13.968], [8.811, 6.591, 7.841], [9.366, 3.856, 6.568], [3.839, 0.305, 6.266], [3.874, 8.752, 10.892], [5.399, 0.698, 6.663], [3.479, 2.976, 10.602], [9.858, 4.509, 11.806], [6.278, 8.562, 15.413], [2.139, 0.338, 13.167], [0.418, 5.716, 11.813], [8.451, 3.757, 12.002], [5.242, 8.067, 8.721], [7.754, 3.638, 10.528], [7.563, 4.751, 12.95], [3.756, 8.474, 9.292], [8.5, 3.417, 5.178], [6.584, 8.789, 8.098], [4.799, 0.864, 11.493], [3.35, 3.505, 16.273], [1.533, 9.385, 7.118], [3.312, 3.668, 7.411], [7.314, 9.8, 9.147], [8.493, 7.207, 20.434], [0.505, 9.265, 9.51], [5.182, 1.82, 7.853], [7.602, 9.316, 14.906], [8.6, 2.382, 12.84], [4.361, 2.396, 11.849], [1.046, 8.33, 8.297], [0.421, 8.992, 12.094], [8.288, 9.918, 23.087], [4.79, 0.853, 24.614], [7.021, 9.495, 18.863], [8.316, 0.561, 19.428], [1.207, 9.768, 20.901], [2.486, 1.742, 16.33], [8.378, 9.7, 21.012], [2.988, 4.341, 19.059], [10.004, 3.158, 20.466], [10.035, 5.786, 22.806], [1.283, 4.667, 23.091], [3.038, 0.53, 22.802], [3.036, 5.777, 22.796], [9.886, 9.68, 18.84], [10.038, 0.535, 22.794], [0.855, 0.645, 16.862], [1.396, 5.707, 19.349], [6.537, 7.253, 24.188], [1.285, 0.852, 24.615], [0.183, 7.332, 18.662], [1.14, 0.564, 19.026], [1.283, 3.294, 24.565], [4.725, 1.836, 20.377], [8.51, 9.828, 16.246], [4.782, 3.295, 24.569], [8.053, 5.64, 19.218], [3.035, 3.251, 22.609], [0.501, 6.474, 13.239], [6.482, 3.005, 20.431], [8.284, 6.106, 24.621], [1.281, 1.926, 20.549], [1.252, 4.415, 20.968], [1.279, 7.143, 20.881], [8.282, 1.939, 20.887], [10.036, 8.508, 22.608], [6.536, 8.507, 22.604], [6.7, 8.401, 20.47], [10.037, 7.256, 24.193], [4.787, 6.104, 24.61], [9.988, 4.698, 19.07], [10.038, 3.259, 22.607], [8.212, 4.439, 20.932], [3.038, 7.25, 24.184], [3.037, 8.503, 22.6], [10.038, 2.002, 24.189], [6.538, 0.534, 22.797], [6.538, 2.0, 24.192], [3.06, 2.973, 20.468], [6.556, 4.327, 18.852], [8.288, 0.852, 24.615], [1.287, 9.917, 23.086], [3.037, 2.0, 24.193], [10.171, 8.332, 20.504], [4.814, 4.378, 20.929], [8.286, 8.547, 24.561], [2.893, 8.467, 20.463], [4.786, 8.545, 24.558], [8.289, 3.294, 24.563], [4.786, 4.662, 23.09], [6.538, 5.782, 22.799], [8.287, 4.669, 23.093], [6.814, 1.692, 18.806], [2.514, 9.521, 18.774], [0.214, 7.774, 15.932], [1.289, 8.546, 24.559], [4.788, 9.916, 23.086], [6.185, 6.76, 19.544], [9.413, 8.247, 17.334], [1.289, 6.105, 24.616], [3.51, 0.282, 15.474], [6.532, 3.255, 22.612], [1.8, 5.594, 17.216], [6.468, 6.353, 15.54], [4.458, 5.857, 16.903], [5.006, 0.344, 18.546], [0.067, 8.723, 13.95], [5.208, 5.802, 13.459], [9.882, 1.788, 18.869], [0.253, 5.498, 15.343], [4.748, 5.445, 19.055], [8.602, 8.291, 14.142], [2.55, 8.041, 16.905], [2.581, 5.65, 14.897], [3.156, 6.78, 13.021], [4.794, 9.273, 20.782], [3.264, 6.907, 19.302], [8.256, 6.676, 17.424], [2.703, 1.717, 18.356], [9.526, 1.464, 15.885]]}, "run_times": ["melt and quench of 2 cells with the learned potential PET-MAD, 64 runs (161 atoms): 2,574 to 8,389 s each on 4 vCPUs (AMD EPYC, Intel Xeon).", "r²SCAN relaxation, 128 runs (161 atoms): 114 to 1,259 s each on 16 vCPUs (AMD EPYC, Intel Xeon).", "HSE06 single point, 4 runs (161 atoms): 429 to 962 s each on 16 vCPUs (AMD EPYC, Intel Xeon)."]}